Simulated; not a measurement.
{"guest": "B", "face": "γ-TiAl(110)", "about": "B in place of Al, from the face inwards. That bears on whether it gathers at the face of a growing film of TiAl, or is buried in it. The face was cut from the crystal with a = 2.81, c = 4.06 Å, with Al outermost. Its indices are those of the usual four-atom cell, whose a is √2 times that one. In r²SCAN+rVV10 a thinner clean slab has a lower magnetic state, which isn't used.", "method": "Plane-wave PAW DFT in VASP 6.6.1, with its usual datasets at 450 eV. rev-vdW-DF2 made the structures, from the proposals of the learned potential PET-MAD. RPBE, BEEF-vdW and r²SCAN+rVV10 are single points on those, with all lengths scaled to each one's own lattice. The face is an ideal one, in a small cell with no other defect, and energies are electronic unless they say otherwise. The slab is Al30Ti24, 11.2 Å thick with its lowest 18 atoms held, in a cell of 0.68 nm² by 24.7 Å. Its k-mesh is 3×3 for structures and 4×4 shifted for energies, which are extrapolated from a Gaussian smearing of 0.2 eV, and have a dipole correction. The slab's runs have no spin, and each state was tested for a magnet from one start in rev-vdW-DF2. Against rev-vdW-DF2's, lengths are +1.2% in RPBE, +0.4% in BEEF-vdW, +0.0% in r²SCAN+rVV10. The guest is counted from BH3 less 3/2 H2, in the gas, and the atom that it replaces from solid Al, which needn't be in equilibrium with this compound.", "search": "One Al atom was replaced in each of 3 of its planes. At each site, PET-MAD relaxed 32 starts up to 1.5 Å off the site, and DFT the lowest one or two that stayed within 2.4 Å of it and left the other atoms on theirs. Any structure in which whole planes of the film had slid was set aside, even if lower, since these values are for the unfaulted film. The guest may be lower between the atoms, on top of the face, or where a neighbour has filled the site, none of which is sought here, and nor is any barrier.", "known_errors": ["Our check against measurements, mostly quoted ones, had only lone atoms in pure metals, with no halogen and only two on a lattice site. It added the interstitials' zero-point energies. For the deepest H's energy against the enthalpy of solution in the bulk, in 14 cases (H), rev-vdW-DF2 was off by a mean 0.11 eV (24% of their mean size), and by 21% in the changes between them, which met our mark. The first figure is 42% in RPBE, 52% in BEEF-vdW and 23% in r²SCAN+rVV10. For the face's state against the deepest, beside the enthalpy of segregation, in 15 cases (C, S, Si and H), rev-vdW-DF2 was off by a mean 0.29 eV (23% of their mean size), and by 56% in the changes between them, which missed our mark. The first figure is 25% in RPBE, 25% in BEEF-vdW and 30% in r²SCAN+rVV10. Those on a lattice site were off by 0.70 eV (50%) and 0.75 eV (79%), against measurements that we had marked beforehand as weak.", "In random samples, the differences between a case's states and tops moved by a mean 0.01 eV (1% of their mean size) and at most 0.10 eV, in 174 cases, with two more k-points each way in rev-vdW-DF2. Lone atoms' formation energies then moved by a mean 0.01 eV (1% of their mean size) and at most 0.14 eV, in 171 cases. The Bader charges' grid wasn't tested.", "Our DFT code, a second code with its own datasets, differed on the energies between states and tops by a mean 0.02 eV (1% of their mean size) and at most 0.14 eV, in 122 cases, and in r²SCAN+rVV10 by a mean 0.02 eV (1% of their mean size) and at most 0.15 eV, in 122 cases. It didn't repeat the formation energies.", "On lattice sites, a larger slab moved those differences in rev-vdW-DF2 by a mean 0.11 eV (13% of their mean size) and at most 0.53 eV, in 18 cases, and the formation energies by a mean 0.09 eV (5% of their mean size) and at most 0.59 eV, in 20 cases.", "Between the atoms, a larger slab moved those differences in rev-vdW-DF2 by a mean 0.08 eV (4% of their mean size) and at most 0.37 eV, in 9 cases, and the formation energies by a mean 0.05 eV (4% of their mean size) and at most 0.20 eV, in 9 cases.", "With three times the starts, on the same potential, 1 of 119 states and 1 of 15 tops were new or over 0.05 eV lower."], "sites": [{"site_under_the_outermost_atoms_Å": 0.0, "the_guest_lies": "in the site", "formation_energy_eV": {"rev-vdW-DF2": -0.04, "RPBE": 0.21, "BEEF-vdW": 0.14, "r²SCAN+rVV10": 0.05, "range": "0.25 eV, 227% of their mean size", "signs": "differ"}, "energy_over_that_at_5.5_Å_eV": {"rev-vdW-DF2": -0.51, "RPBE": -0.66, "BEEF-vdW": -0.64, "r²SCAN+rVV10": -0.64, "range": "0.15 eV, 24% of their mean size", "signs": "agree"}, "in_rev-vdW-DF2": {"move_off_the_site_Å": 0.66, "height_over_the_clean_face's_outermost_atoms_Å": -0.66, "nearest_neighbours_Å": {"Al": [2.19], "Ti": [2.39, 2.41, 2.41, 2.43]}, "bader_charge_e": -1.68, "largest_move_of_a_film_atom_Å": 0.18, "it_and_its_neighbours_Å": "B 0.00 0.00 -0.66; Al -0.01 0.04 -2.85; Ti 2.22 -0.61 -1.31; Ti -2.22 0.69 -1.29; Ti -1.40 -1.86 -1.31; Ti 1.35 1.92 -1.29"}}, {"site_under_the_outermost_atoms_Å": 2.7, "the_guest_lies": "in the site", "formation_energy_eV": {"rev-vdW-DF2": 0.57, "RPBE": 0.96, "BEEF-vdW": 0.86, "r²SCAN+rVV10": 0.8, "range": "0.39 eV, 49% of their mean size", "signs": "agree"}, "energy_over_that_at_5.5_Å_eV": {"rev-vdW-DF2": 0.1, "RPBE": 0.09, "BEEF-vdW": 0.08, "r²SCAN+rVV10": 0.11, "range": "0.03 eV, of values near zero", "signs": "agree"}, "in_rev-vdW-DF2": {"move_off_the_site_Å": 0.04, "height_over_the_clean_face's_outermost_atoms_Å": -2.72, "nearest_neighbours_Å": {"Al": [2.58, 2.76, 2.84, 2.85], "Ti": [2.67, 2.68, 2.71, 2.74, 2.74, 2.75, 2.77, 2.79]}, "bader_charge_e": -1.45, "largest_move_of_a_film_atom_Å": 0.16, "it_and_its_neighbours_Å": "B 0.00 0.00 -2.72; Al -0.01 0.04 -0.14; Ti 2.25 -0.62 -1.43; Ti -1.41 -1.89 -1.43; Ti -2.28 0.70 -1.43; Ti 1.39 1.97 -1.43; Ti 2.25 -0.63 -4.15; Ti -1.40 -1.89 -4.16; Al 0.90 -2.61 -2.78; Ti -2.27 0.70 -4.15; Ti 1.37 1.96 -4.15; Al -0.01 0.03 -5.56; Al -0.92 2.70 -2.78"}}, {"site_under_the_outermost_atoms_Å": 5.5, "the_guest_lies": "in the site", "formation_energy_eV": {"rev-vdW-DF2": 0.47, "RPBE": 0.87, "BEEF-vdW": 0.78, "r²SCAN+rVV10": 0.69, "range": "0.40 eV, 57% of their mean size", "signs": "agree"}, "in_rev-vdW-DF2": {"move_off_the_site_Å": 0.02, "height_over_the_clean_face's_outermost_atoms_Å": -5.57, "nearest_neighbours_Å": {"Ti": [2.69, 2.69, 2.71, 2.71, 2.72, 2.73, 2.73, 2.74], "Al": [2.74, 2.79, 2.8, 2.8]}, "bader_charge_e": -1.43, "largest_move_of_a_film_atom_Å": 0.16, "it_and_its_neighbours_Å": "B 0.00 0.00 -5.57; Ti 2.26 -0.66 -4.26; Ti -2.26 0.66 -4.26; Ti -1.38 -1.92 -4.25; Ti 1.38 1.92 -4.25; Ti -2.27 0.65 -6.92; Ti 2.27 -0.66 -6.93; Ti 1.39 1.92 -6.93; Ti -1.39 -1.93 -6.93; Al 0.00 0.00 -2.83; Al 0.00 -0.01 -8.35; Al -0.91 2.64 -5.59; Al 0.91 -2.65 -5.59"}}], "run_times": ["rev-vdW-DF2 single points on a crystal at several volumes in VASP, 2 runs (1 to 2 atoms): 267 to 364 s each on 16 vCPUs (AMD EPYC, Intel Xeon).", "RPBE single points on a crystal at several volumes in VASP, 2 runs (1 to 2 atoms): 19 to 44 s each on 16 vCPUs (AMD EPYC).", "BEEF-vdW single points on a crystal at several volumes in VASP, 2 runs (1 to 2 atoms): 256 to 347 s each on 16 vCPUs (AMD EPYC, Intel Xeon).", "r²SCAN+rVV10 single points on a crystal at several volumes in VASP, 2 runs (1 to 2 atoms): 100 to 143 s each on 16 vCPUs (AMD EPYC).", "a search with the learned potential PET-MAD, 4 runs (54 atoms): 42 to 80 s each on 16 vCPUs (AMD EPYC).", "rev-vdW-DF2 relaxation of a slab in VASP, with the learned potential PET-MAD choosing the steps, 5 runs (54 atoms): 562 to 877 s each on 16 vCPUs (AMD EPYC, Intel Xeon).", "rev-vdW-DF2 single point on a slab in VASP, with Bader's charges by critic2, 4 runs (54 atoms): 364 to 651 s each on 16 vCPUs (AMD EPYC, Intel Xeon).", "RPBE, BEEF-vdW and r²SCAN+rVV10 single points on a slab in VASP, 4 runs (54 atoms): 2,292 to 3,828 s each on 16 vCPUs (AMD EPYC, Intel Xeon).", "rev-vdW-DF2 test for spin in VASP, 4 runs (54 atoms): 1,442 to 1,807 s each on 16 vCPUs (AMD EPYC, Intel Xeon).", "rev-vdW-DF2 relaxation of a molecule, and its single points in four functionals, in VASP, 2 runs (2 to 4 atoms): 132 to 462 s each on 16 vCPUs (AMD EPYC)."]}